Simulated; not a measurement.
{"formula": "SnTaS3", "space_group": "Pnma", "property": "Mössbauer parameters", "of": {"nucleus": "119Sn"}, "method": {"name": "r²SCAN+rVV10", "program": "dft", "known_error": "In our tests its isomer shifts missed 27 measured ones by 0.12 mm/s on average, and its splittings were typically a quarter off, and too large for tin(II)."}, "notes": ["The parameters are for atoms at rest. Velocities are for the γ ray of 23.87 keV. The splitting has the sign of eQVzz, for the excited level's tabulated quadrupole moment Q of −132 mb (Stone, IAEA, INDC(NDS)-0833, 2021).", "The isomer shift is against CaSnO₃ or SnO₂, from the density at the nucleus by a straight line that is fitted to the measured shifts of 27 sites. How well it ranks similar crystals hasn't been tested.", "Spin–orbit coupling is left out, which can move the gradients at and beside Sn and Ta. In our tests it moved some heavy elements' by next to nothing, and Bi's in Bi₂Se₃ by over half.", "Where the asymmetry is near 1, the signs and Vzz's axis say little."], "structure": {"cell": {"a": 8.723, "b": 3.505, "c": 14.112}, "sites": [["Sn", "4c", 0.0333, 0.25, 0.1677], ["Ta", "4c", 0.1373, 0.25, 0.547], ["S", "4c", 0.0329, 0.25, 0.386], ["S", "4c", 0.177, 0.25, 0.998], ["S", "4c", 0.2598, 0.25, 0.707]], "relaxed_in": "r²SCAN+rVV10", "starting_structure": "a calculated one from the Alexandria database"}, "values": {"sites": {"Sn": {"isomer_shift_mm_per_s": 3.3, "quadrupole_splitting_mm_per_s": 1.16, "Vzz_1e21_V_per_m2": -12.7, "asymmetry": 0.83, "Vzz_axis": "along a"}}}, "ground_state": {"method": "r²SCAN+rVV10", "program": "dft", "energy_above_hull_meV_per_atom": 62, "magnetic_order": "none"}, "notes_on_the_results": {"notes": ["By Löwdin's projections, Sn's valence shell holds 1.78 s and 1.74 p electrons, of which the p orbital along the axis of Vzz holds 0.68 electrons, and the two across it 0.53 each on average. These counts move charge from anions to cations, so they compare only between sites with like neighbours, and to about 0.03 electron. In our tests an imbalance of under 0.2 electron followed the gradient poorly. In a few test crystals an s electron was worth about +3.6 mm/s of shift, and a p electron −0.4."]}, "run_times": {"this_property": ["r²SCAN+rVV10 single point with electric field gradients, 2 runs (20 atoms): 17 s (210 k-points) and 31 s (468 k-points) on 16 vCPUs (Intel Xeon).", "r²SCAN+rVV10 single point (20 atoms, 210 k-points): 36 s on 16 vCPUs (Intel Xeon).", "Together these used 22 vCPU-minutes."]}}